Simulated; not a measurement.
{"formula": "NdCo4B", "space_group": "P6/mmm", "property": "electric field gradients and quadrupole couplings", "method": {"name": "r²SCAN", "program": "our DFT code", "known_error": "In our tests on 74 crystals, none a known magnet or with a U, 83 quadrupole couplings lay typically 10% from the measured ones, but small ones can be far off, and in four salts with nearly degenerate d orbitals Fe's Mössbauer splittings were mostly 1.6 to 3 times too large."}, "notes": ["The gradients are for atoms at rest. Vzz is the tensor's principal value of largest size. A coupling is the size of eQVzz/h, for the isotope's tabulated quadrupole moment Q (Stone, IAEA, INDC(NDS)-0833, 2021). A site's number counts its element's sites in the structure's order.", "In our tests on five metals of lanthanides with 4f in the core, each relaxed in both codes, our DFT code's and VASP's gradients at atoms other than the lanthanide and Pt differed by up to a quarter, and small ones and their asymmetries by more.", "Any hyperfine field from the 4f moments of Nd is left out.", "The remaining notes are on the crystal's structure and ground state.", "Nd is calculated as trivalent, with its 4f electrons held in the core, so their moment and levels are left out. Its PAW file is pslibrary's, regenerated with an added f projector that was set by agreement with VASP.", "r²SCAN puts the magnetic metals Cr, Fe and Co too low in energy beside many of their compounds, so one that has been made can seem unstable, most of all where that element is among its competing phases.", "r²SCAN can give a metal moments that are too large, or that the real one lacks, and can choose the wrong order."], "caution": "Some of these results are doubtful; see the notes after them.", "values": {"sites": {"Nd1": {"Vzz_1e21_V_per_m2": null}, "Nd2": {"Vzz_1e21_V_per_m2": null}, "Co1": {"Vzz_1e21_V_per_m2": -3.09, "asymmetry": 0.8, "isotope": "59Co", "quadrupole_coupling_size_MHz": 31.3, "highest_NQR_line_MHz": 6.26}, "Co2": {"Vzz_1e21_V_per_m2": -2.53, "asymmetry": 0.18, "isotope": "59Co", "quadrupole_coupling_size_MHz": 25.7, "highest_NQR_line_MHz": 5.48}, "B": {"Vzz_1e21_V_per_m2": -0.39, "asymmetry": 0.58, "Vzz_axis": "along c", "isotope": "11B", "quadrupole_coupling_size_MHz": 0.385, "highest_NQR_line_MHz": 0.203}}}, "structure": {"cell": {"a": 5.108, "c": 6.777}, "sites": [["Nd", "1a", 0, 0, 0], ["Nd", "1b", 0, 0, 0.5], ["Co", "2c", "1/3", "2/3", 0], ["Co", "6i", 0.5, 0, 0.2872], ["B", "2d", "1/3", "2/3", 0.5]], "relaxed_in": "r²SCAN", "starting_structure": "a measured one from the Crystallography Open Database"}, "ground_state": {"method": "r²SCAN", "program": "our DFT code", "energy_above_hull_meV_per_atom": 77, "magnetic_order_without_4f_moments": "ferromagnetic", "kind_of_order_is_decided_in_this_method": false}, "notes_on_the_results": {"notes": ["In 10²¹ V/m², Vzz comes out as +13.2 (asymmetry 0.04) at Nd1 and +21.6 (asymmetry 0.08) at Nd2. That isn't given as a value, since the 4f electrons are frozen as a round shell, which leaves out their own gradient.", "By Löwdin's projections, B's p orbital along the axis of Vzz holds 1.01 electrons, and the two across it 0.90 each on average. These counts move charge from anions to cations, so they compare only between sites with like neighbours, and to about 0.03 electron. In our tests an imbalance of under 0.2 electron followed the gradient poorly.", "At Co1 and Co2, a coarser mesh of k-points may change the gradient by up to a quarter, or by 0.04 × 10²¹ V/m² where it is small.", "The gradients are those of the magnetic state, whose order, uneven filling of the orbitals or slight distortion can give a site a gradient or an asymmetry that the structure's symmetry forbids. Where it makes a site's atoms differ, the largest is given. Vzz runs from −2.53 to +0.78 at Co2. An NQR line leaves out the hyperfine field of that order, which would split it.", "The remaining notes are on the crystal's structure and ground state.", "The magnetic order is undecided, since no other order was obtained on this structure.", "A distortion to a lower symmetry strains the crystal by up to 1.4% and shifts atoms by up to 0.03 Å, which is averaged out in the structure that is given."]}, "run_times": {"this_property": ["Our DFT code, r²SCAN single point with electric field gradients, 2 runs (12 atoms, spin-polarised): 42 s (600 k-points) and 88 s (1,280 k-points) on 16 vCPUs (AMD EPYC).", "Our DFT code, r²SCAN single point (12 atoms, 800 k-points, spin-polarised): 72 s on 16 vCPUs (AMD EPYC).", "Together these used 54 vCPU-minutes."]}}